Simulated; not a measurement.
{"film": "amorphous In–Ga–Zn oxide (In:Ga:Zn = 2:1:3)", "defect": "an added H₂ molecule", "series": "H₂ molecules in amorphous In–Ga–Zn oxide (In:Ga:Zn = 2:1:3), from site to site", "method": "Plane-wave PAW DFT in our DFT code, at the one k-point (¼, ¼, ¼) and at the film's own fixed lattice. r²SCAN found the structures, with the middle of a smooth cutoff at 330 eV in the searches and then at 540 eV. HSE06, DD-PBE0 and HISS are single points at those structures, at 510 eV. DD-PBE0 has 1/ε∞ = 0.26 of exact exchange, by the film's calculated ε∞, and HISS is a double range-separated hybrid. An even number of electrons was relaxed without spin, and then tested for a lower magnetic state in r²SCAN, but in the hybrids only at saddles with a narrow gap. \"HSE06, relaxed\" is no single point, but has each structure converged again in HSE06. At each charge DFT relaxed starting structures about the site, and for a full shell that stayed there a learned potential proposed more. The lowest form at the site was taken, which needn't be the lowest in the cell. Where hops were searched, it then settled, step by step, into any lower minimum that it reaches with its electrons kept, either over less than 0.2 eV or, if that minimum is no hop away, by a way no higher than its lowest hop. Values are for the settled form unless they say otherwise. Only intact H₂ was searched, and a split pair may lie lower. Its turning is treated as a harmonic vibration, which is crude in a wide void. A formation energy has the Fermi level at the conduction edge, counts O from ½O₂ and H from ½H₂ at rest, and has Kumagai and Oba's correction for a charge's images. A level (q/q′) is the Fermi level at which those charges tie. Levels are counted from the same method's conduction edge in the perfect cell, with its atoms at rest, so a negative one is in the gap and a positive one in the band. That edge is at Γ, from a 2×2×2 mesh. Electrons that spread over more than a quarter of the atoms are the band's, and give no value. Atoms' shares and charges, lengths and harmonic wavenumbers are r²SCAN's. A free energy adds the ideal gas and three modes for each atom that comes or goes, and no other change in the film's vibrations or edges. To see whether the glass itself had relaxed, each full shell's form was undone, with any missing O put back in the best of up to 25 holes. A form one hop away wasn't, and may include such a gain. It's the end of one of the lowest few hops, and others may end lower. In, Ga and Zn count as bonded to O within 2.65, 2.35 and 2.5 Å, and to H within 2.45, 2.2 and 2.25. A bond to O is broken or made if it passes that by 0.15 Å on both sides. Coordinates are in Å from the O, the vacant site, the H or the middle of two H.", "film's_making": "The film is modelled by 7 cubic, periodic and stoichiometric cells of 162 atoms, with no surface and no hydrogen of their own. A learned potential cooled each from a melt, at 10 K/ps from 1,900 to 700 K, at no pressure. 3 more of this film's cells were dropped for beginning to crystallise. r²SCAN relaxed the cells to zero pressure, though a cube keeps a shear stress of about 1 GPa, and aged them: it put a vacancy (neutral, and +2) or a proton at each O, or a hydride beside each metal atom, relaxed, undid that and relaxed again, and kept any form that was over 0.04 eV lower with no O–O or metal–metal bond. A wider search can still find lower ones. A sputtered or ALD film isn't made so, and its structure may differ.", "known_errors": "At 34 sites r²SCAN's search was repeated with twice the effort and another seed. Of their 60 forms, 49 kept their energy within 0.05 eV. Seven came out lower, by up to 0.4 eV (about 30% of r²SCAN's gap), and four higher, by up to 0.75. Forms in five compositions were relaxed again in cells eight times as large, in r²SCAN at the lower cutoff and with no new search. Some bare vacancies then gave their electrons to the band, and fell by 0.4 to 1.5 eV (30% of r²SCAN's gap or more), so the small cell can hold forms that a film wouldn't. They were all three neutral ones whose filled level lay within 0.3 eV of the conduction edge, three of 13 from there to 0.7, and seven of nine at +1 within 0.6, but none of 13 deeper forms. With electrons kept at the defect, 39 levels moved by 0.05 eV (root mean square; 4% of that gap), and 81 formation energies by 0.06, but 20 others, in which more than five atoms move over 0.5 Å, by 0.18 (15%). At the same structures, 16 r²SCAN levels differed in VASP by 0.04 eV, and 40 formation energies by 0.07 (root mean squares; 3 and 5% of the gap). From each method's conduction edge, 29 levels lay on average 0.57 eV higher in r²SCAN than in the RPA with G₀W₀'s edge, and 0.40 higher in HSE06 (19 and 14% of G₀W₀'s gap). DD-PBE0's and HISS's differed from the RPA's by 2 and 5% of it (root mean squares), though their gaps are 17% wider.", "lab_check": "We found no measured energy of H₂ in such a film, so that is unchecked. In crystalline ZnO, r²SCAN's harmonic H–H stretch was 1.4% under the one that measured lines imply.", "cell": {"atoms": "In24 Ga12 Zn36 O90", "side_Å": 12.76, "film's_density_g/cm³": 6.06}, "site": "cell 7, site 149, an O that was chosen beside its cell's widest void", "cell's_gap_eV": {"r²SCAN": 1.11, "HSE06": 2.24, "DD-PBE0": 3.03, "HISS": 3.15, "HSE06, relaxed": 2.29}, "charges": [{"charge": "0", "starting_structures": "32, of which 4 went to another place or bonding", "hydrogen_is": "H₂", "hydrogen": [{"nearest_O_Å": 2.326, "other_H_Å": 0.75, "Bader_charge_e": -0.02}, {"nearest_O_Å": 2.378, "other_H_Å": 0.75, "Bader_charge_e": 0.01}], "from_the_chosen_site_Å": 2.71, "film's_change": {"furthest_move": "O by 0.10 Å"}, "atoms_within_3.5_Å_xyz": "H -0.16 0.13 -0.31; H 0.16 -0.13 0.31; Zn 1.40 2.11 0.41; O -1.29 1.46 -1.85; O 1.46 -1.26 1.95; O -1.62 -1.97 -1.07; O 0.77 1.64 2.13; O 2.71 0.88 -0.19; Zn -2.39 -1.74 0.69; O -1.50 -1.81 2.29; O 1.40 -0.52 -3.05; O 1.34 -3.11 -0.32; In -2.82 0.01 -1.91; O -3.44 -0.12 0.11", "H's_wavenumbers_cm⁻¹": [4271, 558, 472, 439, 287, 194], "formation_energy_eV": {"r²SCAN": 0.05, "HSE06": 0.14, "DD-PBE0": 0.13, "HISS": 0.08, "HSE06, relaxed": 0.14}, "to_add_for_a_free_energy_eV": {"for its H, against 0.05 bar of H₂": {"100 °C": 0.57, "250 °C": 0.78, "400 °C": 0.97}}}], "note_on_the_runs": "A run of rough relaxations has up to four, with the time of all and the steps of the longest.", "run_times": ["rough r²SCAN relaxations of a search, in our DFT code, 10 runs (162 to 164 atoms): 78 to 835 s each on 4 vCPUs (AMD EPYC, Intel Xeon).", "relaxations with a learned potential, and not DFT (164 atoms): 7 s on one shared H100.", "r²SCAN relaxation and single point, in our DFT code (164 atoms): 241 s on 8 vCPUs (Intel Xeon).", "single points in HSE06, DD-PBE0, HISS, with the search for lower states, in our DFT code, 2 runs (162 to 164 atoms): 41 to 45 s each on one H100.", "HSE06 relaxation and single point, in our DFT code (164 atoms): 24 s on one H100.", "r²SCAN force constants by finite differences, in our DFT code (164 atoms): 658 s on 8 vCPUs (Intel Xeon).", "the molecule H₂ in each method, in our DFT code (2 atoms): 46 s on one H200.", "rough r²SCAN relaxations of a search, in our DFT code (162 atoms): 7 s on one H200.", "r²SCAN relaxation and single point, in our DFT code (162 atoms): 12 s on one H200.", "HSE06 relaxation and single point, in our DFT code (162 atoms): 19 s on one H200.", "single points in r²SCAN, HSE06, DD-PBE0, HISS, with the search for lower states, in our DFT code (162 atoms): 110 s on one H200.", "single points in HSE06, with the search for lower states, in our DFT code (162 atoms): 32 s on one H200."]}